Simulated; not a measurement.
{"material": "amorphous SiO₂/largely crystalline HfO₂ with an oxide layer of 50% La and 50% Nb, at 10.9×10¹⁴ cations/cm²", "family": "thinner and thicker dipole layers between amorphous silica and largely crystalline hafnia", "design": {"dopant": "La", "codopant": "Nb", "share": 50, "cations": 12}, "added_cations_1e14_per_cm2": {"La": 5.44, "Nb": 5.44}, "method": "Learned potentials made this structure. NEP89 quenched the two films, and PET-MAD relaxed them, and then, with every mass set to 25 u, melted the middle of the stack at 5000 K, held it at 3200 K for 4.5 ps, cooled it to 1400 K in 9 ps and then to 100 K, and relaxed it. r²SCAN at 500 eV (PAW, Γ point, dipole correction) then relaxed it for up to 12 steps, towards 0.12 eV/Å. Atoms tagged 0 stayed where the potentials put them, and those tagged 2 moved as one body. The undoped stacks' and crystalline oxides' values were calculated beforehand in the DFT code, with the same PAW files. A threshold shift is the vacuum step of a blank, which is the same stack with a layer of HfO₂, less this stack's. The blank's layer has as many cations as this one. What HSE06 adds to the blank is taken from a blank with eight. No cell was tested for whether bonds still join the silica to the hafnia.", "check_against_measurements": "At this dose the method failed its check. With La, Al and Y, mean shifts from the blank were 0.37 V off, where predicting no shift gives 0.29, though the three came out in the measured order. From the stack with no layer, which wasn't the check's zero, they were 0.20 V off. The measured values were interpolated or scaled from other doses, and the other elements and quantities are unchecked at this one. Measured with La alone, in other stacks: −55 mV for each 10¹⁴/cm² (Suarez-Segovia et al., IEEE Electron Device Letters), and −0.35 V from a cap of unknown dose (Sato et al., VLSI Symposium 2008). No measured shift was compared for Nb.", "limits": "There is no silicon channel, gate metal or fixed charge, and the layer was put at the interface by hand. The potentials have no explicit long-range electrostatics. PET-MAD's energies favour large dipoles more than r²SCAN's do, so it probably exaggerates differences between layers. The slab's free faces can set its gap. The melt's height is fixed by an assumed volume for each oxide, which the added thickness mostly repeats.", "note": "This is one small glass. Its step scatters from glass to glass by 0.6 to 1.2 V, depending on the layer, so only the mean of many is a prediction. A state's shares are as the DFT code divides it among the atoms, and another division would give other shares.", "zero_of_the_shifts": "The blank only adds HfO₂ to HfO₂, which should shift nothing, yet its vacuum step lies 0.41 ± 0.05 V from that of the stack with no layer, for an unknown cause. So the zero of these shifts is unsure by about that much, and those from the blank were mostly more negative than the measured ones.", "threshold_shift_of_all_cells_V": {"mean": -0.447, "standard_error": 0.075, "cells": 128, "mean_from_the_stack_with_no_layer": -0.037}, "r2SCAN": {"vacuum_step_hafnia_less_silica_eV": -1.256, "slab_gap_eV": 3.182, "highest_filled_state_shares": {"Si": 0.03, "O": 0.89, "Hf": 0.0, "La": 0.08, "Nb": 0.0}, "lowest_empty_state_shares": {"Si": 0.01, "O": 0.34, "Hf": 0.03, "La": 0.02, "Nb": 0.61}, "threshold_shift_V": -0.248, "largest_force_left_eV_per_angstrom": 0.068, "dopants": {"La": {"effective_coordination_number": 5.75, "oxygen_bond_angstrom": 2.436, "share_of_its_oxygens_on_Si": 0.2, "share_of_its_oxygens_on_Hf": 0.67}, "Nb": {"effective_coordination_number": 4.76, "oxygen_bond_angstrom": 1.916, "share_of_its_oxygens_on_Si": 0.31, "share_of_its_oxygens_on_Hf": 0.42}}, "Si_O_Si_bridges": 42, "oxygens_on_one_Si": 12, "O_O_bonds": 0}, "structure_from_the_learned_potentials": {"cell_angstrom": [10.5, 10.5, 31.0], "elements": "Si O Si O O O O O O Si O O Si O O O Si O O O Si O O O Si O O O O O Si O Si Si Si Si Si Si O O O O O Si Si O O O Si O O Si O Si Si O O Si O Si O O O O Si O O O O O Si O O Hf O O O O O O O O Hf Hf O Hf O O Hf O O O O O O O O O Hf Hf Hf Hf Hf Hf Hf O Hf O O O O O Hf Hf Hf Hf O O O Hf O O O Hf O O O Hf O O O O O Hf Hf O O O O Hf O Hf O O O La Nb O Nb Nb O Nb O O O Nb La O O O La La La O O O O O O O O O Nb O O O O O La O", "tags": "001010011000010001111111000001010000111000110110110101100110010001101110211221221112112121212112221212111221111211212211222211222212122112121221111111111111111111111111111111111111", "positions_angstrom": [[4.132, 8.754, 5.78], [2.688, 8.373, 5.079], [9.575, 7.995, 13.038], [7.721, 10.191, 6.142], [1.229, 4.885, 11.769], [3.812, 10.216, 6.388], [1.936, 1.716, 5.899], [9.496, 2.779, 10.172], [3.96, 8.544, 12.25], [5.612, 3.394, 6.492], [0.353, 2.418, 7.989], [10.269, 0.332, 6.495], [8.254, 7.881, 8.316], [9.423, 5.34, 10.496], [8.756, 3.938, 7.751], [3.432, 5.638, 8.199], [9.342, 2.672, 8.582], [2.759, 1.97, 10.651], [3.372, 1.752, 16.266], [5.256, 1.764, 9.836], [4.197, 7.105, 11.505], [7.167, 3.757, 10.323], [4.136, 0.611, 12.527], [1.192, 6.444, 9.657], [0.407, 1.832, 6.45], [3.043, 1.366, 8.168], [9.001, 9.326, 8.299], [4.945, 4.82, 6.069], [0.233, 7.231, 5.4], [0.049, 7.203, 11.993], [9.237, 6.753, 5.839], [3.544, 7.348, 10.034], [8.638, 3.799, 6.124], [2.546, 6.866, 8.824], [3.883, 5.871, 6.644], [1.753, 7.31, 5.926], [0.341, 5.991, 10.95], [0.65, 0.198, 13.812], [4.759, 4.181, 10.717], [9.83, 2.774, 5.623], [2.514, 5.866, 5.748], [5.71, 3.415, 8.097], [8.509, 3.882, 12.508], [2.794, 1.568, 12.2], [7.04, 8.724, 5.922], [10.315, 9.391, 13.366], [1.427, 0.8, 12.503], [8.46, 1.379, 8.104], [5.668, 3.364, 9.714], [0.915, 4.93, 14.422], [4.424, 7.41, 6.668], [6.992, 8.081, 11.185], [5.634, 8.903, 5.118], [6.847, 9.979, 16.516], [8.68, 3.955, 10.928], [9.16, 6.843, 7.462], [8.917, 5.226, 5.411], [3.742, 1.215, 9.607], [7.766, 7.62, 9.83], [3.354, 1.25, 6.6], [6.888, 8.104, 7.444], [6.305, 9.154, 17.806], [7.098, 3.296, 5.827], [4.581, 2.198, 6.088], [8.854, 0.055, 7.254], [3.848, 10.165, 10.101], [0.343, 7.485, 19.514], [1.863, 7.658, 7.546], [5.848, 6.911, 11.462], [6.146, 9.495, 11.216], [4.577, 9.856, 11.523], [8.114, 7.74, 5.176], [9.112, 1.57, 25.867], [4.683, 7.895, 17.477], [10.359, 1.769, 21.873], [6.303, 1.567, 25.917], [9.113, 5.072, 25.865], [7.934, 8.762, 22.06], [1.373, 3.318, 24.106], [3.868, 8.568, 25.868], [4.961, 5.356, 20.957], [9.576, 5.185, 18.899], [3.896, 6.813, 21.833], [10.407, 10.317, 25.494], [8.111, 6.467, 17.006], [1.389, 3.118, 21.469], [3.863, 1.575, 25.863], [5.524, 10.204, 20.238], [7.74, 1.569, 24.394], [5.151, 1.514, 21.818], [3.904, 6.818, 23.908], [5.355, 1.889, 18.718], [9.119, 8.57, 25.868], [8.144, 7.27, 19.708], [0.95, 2.796, 19.564], [3.86, 5.072, 25.869], [6.302, 5.068, 25.918], [3.898, 3.325, 23.908], [6.555, 1.49, 20.232], [5.157, 6.819, 25.494], [3.766, 5.303, 19.066], [2.492, 5.07, 24.392], [8.725, 3.239, 21.777], [6.717, 8.595, 20.345], [4.534, 3.45, 21.87], [6.623, 3.319, 24.105], [10.41, 6.819, 25.49], [2.848, 10.261, 20.188], [2.755, 6.967, 20.219], [8.05, 10.388, 19.946], [7.862, 1.395, 22.232], [9.149, 3.318, 23.911], [9.874, 3.246, 18.243], [1.536, 8.769, 20.541], [7.74, 5.069, 24.394], [4.15, 10.244, 21.748], [9.152, 10.317, 23.91], [1.053, 5.069, 25.915], [5.353, 4.674, 18.082], [9.378, 10.413, 21.731], [1.053, 1.568, 25.921], [6.309, 8.57, 25.92], [6.626, 10.318, 24.102], [5.152, 3.319, 25.492], [6.773, 2.954, 14.496], [6.469, 3.386, 21.028], [6.628, 6.82, 24.107], [5.16, 10.317, 25.492], [1.376, 10.319, 24.106], [3.903, 10.316, 23.911], [7.949, 5.086, 22.249], [9.153, 6.82, 23.908], [6.97, 5.77, 14.267], [2.495, 8.57, 24.394], [2.489, 1.569, 24.395], [2.681, 1.73, 22.285], [10.404, 4.436, 21.616], [1.379, 6.821, 24.1], [3.164, 6.492, 17.457], [10.403, 3.318, 25.494], [2.741, 8.612, 22.265], [7.744, 8.569, 24.395], [1.059, 8.567, 25.917], [3.332, 3.464, 20.26], [2.987, 2.904, 13.124], [9.607, 6.682, 21.62], [7.494, 7.119, 15.37], [8.484, 2.658, 19.74], [1.924, 5.088, 16.397], [3.61, 0.12, 15.619], [8.113, 8.199, 12.326], [9.358, 10.479, 18.36], [5.566, 0.205, 15.719], [9.227, 7.213, 14.405], [9.59, 8.87, 17.544], [9.796, 6.908, 18.074], [6.052, 4.29, 12.784], [0.599, 6.493, 16.834], [2.696, 4.068, 17.804], [1.996, 10.225, 14.707], [9.202, 3.318, 14.745], [7.068, 5.15, 19.418], [2.856, 1.696, 18.679], [2.763, 4.916, 22.325], [0.491, 3.824, 16.626], [5.378, 7.159, 19.198], [8.264, 3.439, 17.006], [7.795, 0.63, 17.164], [0.165, 8.825, 21.985], [5.245, 8.32, 21.785], [10.275, 1.332, 14.489], [0.068, 10.2, 19.868], [2.356, 4.701, 13.296], [3.445, 9.574, 17.114], [3.301, 4.888, 15.059], [10.411, 1.286, 17.65], [3.641, 5.967, 12.522], [7.564, 9.086, 15.391], [6.062, 2.786, 16.619], [5.578, 7.383, 15.868]]}, "structure_after_r2SCAN": {"cell_angstrom": [10.5, 10.5, 31.0], "elements": "Si O Si O O O O O O Si O O Si O O O Si O O O Si O O O Si O O O O O Si O Si Si Si Si Si Si O O O O O Si Si O O O Si O O Si O Si Si O O Si O Si O O O O Si O O O O O Si O O Hf O O O O O O O O Hf Hf O Hf O O Hf O O O O O O O O O Hf Hf Hf Hf Hf Hf Hf O Hf O O O O O Hf Hf Hf Hf O O O Hf O O O Hf O O O Hf O O O O O Hf Hf O O O O Hf O Hf O O O La Nb O Nb Nb O Nb O O O Nb La O O O La La La O O O O O O O O O Nb O O O O O La O", "tags": "001010011000010001111111000001010000111000110110110101100110010001101110211221221112112121212112221212111221111211212211222211222212122112121221111111111111111111111111111111111111", "positions_angstrom": [[4.132, 8.754, 5.78], [2.688, 8.373, 5.079], [9.498, 8.017, 12.987], [7.721, 10.191, 6.142], [1.149, 4.886, 11.757], [3.812, 10.216, 6.388], [1.936, 1.716, 5.899], [9.468, 2.787, 10.171], [3.894, 8.535, 12.25], [5.612, 3.394, 6.492], [0.353, 2.418, 7.989], [10.269, 0.332, 6.495], [8.254, 7.881, 8.316], [9.387, 5.357, 10.43], [8.756, 3.938, 7.751], [3.432, 5.638, 8.199], [9.342, 2.672, 8.582], [2.756, 2.019, 10.63], [3.216, 1.684, 16.203], [5.249, 1.761, 9.838], [4.145, 7.103, 11.494], [7.135, 3.772, 10.301], [4.039, 0.597, 12.531], [1.191, 6.45, 9.657], [0.407, 1.832, 6.45], [3.043, 1.366, 8.168], [9.001, 9.326, 8.299], [4.945, 4.82, 6.069], [0.233, 7.231, 5.4], [-0.03, 7.218, 11.946], [9.237, 6.753, 5.839], [3.536, 7.384, 10.011], [8.638, 3.799, 6.124], [2.546, 6.866, 8.824], [3.883, 5.871, 6.644], [1.753, 7.31, 5.926], [0.297, 6.002, 10.923], [0.531, 0.241, 13.692], [4.716, 4.196, 10.663], [9.83, 2.774, 5.623], [2.514, 5.866, 5.748], [5.71, 3.415, 8.097], [8.465, 3.93, 12.471], [2.717, 1.574, 12.165], [7.04, 8.724, 5.922], [10.192, 9.446, 13.237], [1.327, 0.826, 12.386], [8.46, 1.379, 8.104], [5.647, 3.362, 9.699], [0.802, 4.882, 14.388], [4.424, 7.41, 6.668], [6.922, 8.092, 11.157], [5.634, 8.903, 5.118], [6.66, 9.951, 16.433], [8.649, 3.982, 10.896], [9.16, 6.843, 7.462], [8.917, 5.226, 5.411], [3.728, 1.23, 9.609], [7.726, 7.636, 9.818], [3.354, 1.25, 6.6], [6.888, 8.104, 7.444], [6.106, 9.098, 17.7], [7.098, 3.296, 5.827], [4.581, 2.198, 6.088], [8.854, 0.055, 7.254], [3.782, 10.181, 10.104], [0.128, 7.426, 19.456], [1.863, 7.658, 7.546], [5.789, 6.917, 11.43], [6.066, 9.498, 11.198], [4.5, 9.85, 11.522], [8.114, 7.74, 5.176], [8.881, 1.478, 25.786], [4.532, 7.796, 17.348], [10.136, 1.682, 21.796], [6.072, 1.475, 25.836], [8.882, 4.98, 25.784], [7.718, 8.664, 21.971], [1.142, 3.227, 24.025], [3.638, 8.476, 25.787], [4.742, 5.279, 20.863], [9.39, 5.117, 18.838], [3.669, 6.72, 21.753], [10.176, 10.225, 25.413], [7.957, 6.408, 16.892], [1.169, 3.026, 21.384], [3.632, 1.483, 25.782], [5.337, 10.118, 20.173], [7.51, 1.477, 24.314], [4.917, 1.431, 21.718], [3.673, 6.726, 23.828], [5.153, 1.833, 18.648], [8.888, 8.478, 25.787], [7.947, 7.185, 19.606], [0.755, 2.699, 19.477], [3.629, 4.98, 25.788], [6.071, 4.976, 25.838], [3.667, 3.234, 23.828], [6.352, 1.405, 20.156], [4.926, 6.727, 25.413], [3.56, 5.233, 18.977], [2.261, 4.978, 24.312], [8.508, 3.153, 21.708], [6.496, 8.498, 20.247], [4.317, 3.365, 21.786], [6.392, 3.227, 24.024], [10.179, 6.727, 25.409], [2.662, 10.169, 20.105], [2.555, 6.887, 20.122], [7.852, 10.308, 19.87], [7.636, 1.304, 22.154], [8.918, 3.226, 23.83], [9.681, 3.178, 18.197], [1.328, 8.7, 20.465], [7.509, 4.977, 24.313], [3.952, 10.142, 21.668], [8.921, 10.225, 23.829], [0.823, 4.978, 25.835], [5.148, 4.618, 17.982], [9.165, 10.321, 21.655], [0.822, 1.476, 25.84], [6.078, 8.478, 25.839], [6.396, 10.226, 24.021], [4.922, 3.227, 25.411], [6.646, 2.983, 14.434], [6.254, 3.302, 20.954], [6.397, 6.728, 24.027], [4.929, 10.225, 25.412], [1.146, 10.227, 24.025], [3.672, 10.224, 23.83], [7.719, 5.0, 22.171], [8.922, 6.728, 23.827], [6.913, 5.849, 14.09], [2.265, 8.478, 24.313], [2.258, 1.478, 24.314], [2.455, 1.65, 22.207], [10.184, 4.345, 21.527], [1.148, 6.729, 24.019], [2.984, 6.43, 17.365], [10.172, 3.226, 25.413], [2.526, 8.522, 22.184], [7.514, 8.477, 24.314], [0.829, 8.476, 25.836], [3.129, 3.381, 20.174], [2.902, 2.884, 13.123], [9.371, 6.6, 21.536], [7.393, 7.139, 15.266], [8.279, 2.575, 19.677], [1.724, 5.053, 16.331], [3.46, 0.062, 15.519], [8.023, 8.205, 12.306], [9.152, 10.411, 18.289], [5.412, 0.187, 15.607], [9.176, 7.265, 14.373], [9.382, 8.799, 17.475], [9.586, 6.846, 18.015], [5.992, 4.296, 12.714], [0.424, 6.455, 16.787], [2.492, 4.006, 17.718], [1.837, 10.24, 14.606], [9.061, 3.327, 14.718], [6.874, 5.042, 19.322], [2.701, 1.613, 18.603], [2.542, 4.831, 22.241], [0.276, 3.79, 16.578], [5.2, 7.092, 19.098], [8.045, 3.4, 16.996], [7.578, 0.595, 17.135], [-0.043, 8.744, 21.914], [5.029, 8.213, 21.688], [10.164, 1.385, 14.358], [-0.131, 10.134, 19.795], [2.28, 4.686, 13.283], [3.302, 9.476, 16.983], [3.172, 4.928, 15.016], [10.174, 1.224, 17.554], [3.575, 5.95, 12.475], [7.431, 9.097, 15.311], [5.865, 2.733, 16.528], [5.453, 7.347, 15.737]]}, "run_times": ["melt and quench of 2 cells with the learned potential PET-MAD, 64 runs (180 atoms): 2,250 to 5,180 s each on 4 vCPUs (AMD EPYC, Intel Xeon).", "r²SCAN relaxation, 128 runs (180 atoms): 137 to 967 s each on 16 vCPUs (AMD EPYC, Intel Xeon).", "HSE06 single point, 4 runs (180 atoms): 591 to 1,078 s each on 16 vCPUs (AMD EPYC, Intel Xeon)."]}